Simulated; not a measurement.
{"formula": "Na2Mg(SO4)2·16H2O", "space_group": "P-1", "property": "effective masses", "method": {"name": "r²SCAN+rVV10 without spin–orbit coupling or phonons, as the bare bands' conductivity masses, averaged over each edge's carriers at 300 K", "program": "The DFT code and BoltzTraP2 26.3.1", "known_error": "We have no test on bands as narrow as its holes', whose masses depend strongly on the functional, and whose real carriers often hop as small polarons, while in our tests the electrons' masses of 12 semiconductors were 8% off HSE06's."}, "notes": ["A carrier's mass is the harmonic mean over directions.", "The distance to the next band is the least at one k-point, among the states within 0.1 eV of the edge.", "A density-of-states mass gives the effective density of states at 300 K, and can lie under the conductivity mass where a band isn't parabolic.", "Values are capped at 50 mₑ. A heavier mass is only rough, and the interpolation's noise can make it far too light.", "Coordinates of k are in the reciprocal axes of the conventional cell.", "The remaining notes are on the crystal's structure and ground state.", "The gap in r²SCAN+rVV10 is typically 20 to 30% too narrow, by our tests."], "values": {"electron_mass_mₑ": 0.55, "electron_masses_by_direction_mₑ": {"at 3° from the normal to the ab plane": 0.57, "across that direction": 0.54}, "electron_density_of_states_mass_mₑ": 0.55, "effective_density_of_conduction_states_at_300_K_per_cm3": 1e+19, "conduction_bottom_at": "Γ", "distance_to_the_next_conduction_band_eV": 0.56, "hole_mass_mₑ": "over 50", "hole_masses_by_direction_mₑ": {"at 13° from a": "over 50", "at 30° from the normal to the ac plane": "over 50", "at 13° from [11−1]": "over 50"}, "hole_density_of_states_mass_mₑ": 29, "effective_density_of_valence_states_at_300_K_per_cm3": 3.9e+21, "valence_top_at": "zone-boundary point k = (0.5, 0.5, 0.5)", "distance_to_the_next_valence_band_eV": 0.0}, "structure": {"cell": {"a": 6.492, "b": 6.547, "c": 14.309, "alpha": 87.62, "beta": 79.43, "gamma": 65.73}, "sites": [["Na", "2i", 0.2503, 0.9476, 0.5494], ["Mg", "1a", 0, 0, 0], ["H", "2i", 0.0825, 0.9651, 0.8065], ["H", "2i", 0.144, 0.0712, 0.1662], ["H", "2i", 0.1736, 0.1979, 0.7229], ["H", "2i", 0.1841, 0.576, 0.667], ["H", "2i", 0.2055, 0.762, 0.3691], ["H", "2i", 0.1846, 0.5485, 0.9694], ["H", "2i", 0.1993, 0.5959, 0.0732], ["H", "2i", 0.2033, 0.997, 0.3492], ["H", "2i", 0.214, 0.422, 0.8344], ["H", "2i", 0.3223, 0.3722, 0.5401], ["H", "2i", 0.2878, 0.3315, 0.4399], ["H", "2i", 0.356, 0.0964, 0.9204], ["H", "2i", 0.4052, 0.9926, 0.7275], ["H", "2i", 0.4303, 0.5674, 0.642], ["H", "2i", 0.443, 0.8333, 0.9148], ["H", "2i", 0.4486, 0.4203, 0.85], ["S", "2i", 0.2387, 0.3927, 0.2449], ["O", "2i", 0.0116, 0.4883, 0.7543], ["O", "2i", 0.0253, 0.0533, 0.1394], ["O", "2i", 0.1179, 0.6632, 0.0213], ["O", "2i", 0.1603, 0.9086, 0.3992], ["O", "2i", 0.2538, 0.0359, 0.7109], ["O", "2i", 0.296, 0.5911, 0.6144], ["O", "2i", 0.3003, 0.1484, 0.2512], ["O", "2i", 0.2961, 0.4754, 0.3271], ["O", "2i", 0.3267, 0.9697, 0.9481], ["O", "2i", 0.3318, 0.254, 0.4972], ["O", "2i", 0.3346, 0.3594, 0.8723], ["O", "2i", 0.3688, 0.4343, 0.1552]], "relaxed_in": "r²SCAN+rVV10", "starting_structure": "a measured one from the Crystallography Open Database"}, "ground_state": {"method": "r²SCAN+rVV10", "program": "dft", "energy_above_hull_meV_per_atom": 3, "magnetic_order": "none"}, "notes_on_the_results": {"notes": ["Holes, whose edge lies at the zone-boundary point k = (0.5, 0.5, 0.5): 60 mₑ at 13° from a, 130 at 30° from the normal to the ac plane and 180 at 13° from [11−1], with a harmonic mean of 100. Their density-of-states mass, with all bands and valleys, is 29.1 mₑ. At the edge's own wavevector, the next band lies 0.03 eV lower. Among the states within 0.1 eV of the edge, that vertical distance falls to zero.", "The interpolation failed our checks on a uniform k-mesh of 112 points, so these masses are from one of 288, with any finer points near the band edges."]}, "run_times": {"this_property": ["r²SCAN+rVV10 single point with band energies, 12 runs (61 atoms, 24 k-points): from 11 s (bands at 1 k-point) to 86 s (bands at 656 k-points) on 16 vCPUs (AMD EPYC), summing to 8.5 min.", "BoltzTraP2, band interpolation and Boltzmann transport, 2 runs (61 atoms, 13 bands): 7 s (424 irreducible k-points) and 19 s (1,087 irreducible k-points) on 4 vCPUs (Intel Xeon).", "Together these used 2.3 vCPU-hours."]}}